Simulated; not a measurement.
{"formula": "Sr2Rh4InGa3", "space_group": "P-4m2", "property": "optical response and colour of a metal", "method": {"name": "r²SCAN", "program": "dft", "known_error": "In our tests on 21 metals, its reflectance near 633 nm missed the measured one by 4 percentage points in the median, but by 19 to 28 in copper, TiN and AuAl₂, and in an earlier test by 38 in VN."}, "notes": ["The spectrum is that of independent particles, without local fields or spin–orbit coupling. The free electrons' damping isn't calculated, but taken as 0.1 eV. The transitions between bands are smeared by 0.1 eV, and their lifetimes, which would smooth peaks and dips, are left out.", "A reflectance is a flat surface's at normal incidence, and the colour is that of its mirror reflection in daylight. They and ε are means over polarisations. The film is free-standing and has that mean ε, and the sunlight is AM1.5G. The sphere is far smaller than the wavelength, and a value for a range is a mean over photon energy.", "The lowest plasmon is taken as the first energy at which ε₁ rises through zero with an ε₂ under 2, or under 5 if that zero is sharp. The strongest peak of energy loss can lie far higher. Over 8 eV ε₁ often grazes zero, so the plasmon can be many eV wide, and another zero could have counted. Its energy hasn't been tested against measurement."], "structure": {"cell": {"a": 4.396, "c": 10.227}, "sites": [["Sr", "2g", 0, 0.5, 0.2343], ["Rh", "1a", 0, 0, 0], ["Rh", "1b", 0.5, 0.5, 0], ["Rh", "2g", 0, 0.5, 0.6372], ["In", "1c", 0.5, 0.5, 0.5], ["Ga", "1d", 0, 0, 0.5], ["Ga", "2g", 0, 0.5, 0.885]], "relaxed_in": "r²SCAN", "starting_structure": "a calculated one from the Alexandria database"}, "values": {"unscreened_plasma_energy_of_free_electrons_eV": 3.43, "least_unscreened_plasma_energy_over_polarisations_eV": 2.44, "polarisation_of_plasmon_and_onset": "across c", "lowest_plasmon_eV": 12.45, "interband_onset_eV": null, "reflectance_percent": {"450 nm": 53, "550 nm": 59, "633 nm": 60, "650 nm": 61}, "permittivity_at_633_nm": {"ε1": -6.9, "ε2": 17}, "interband_ε2": {"0.5 eV": 93, "0.75 eV": 46, "1 eV": 42, "1.25 eV": 31, "1.5 eV": 25, "2 eV": 16, "3 eV": 8.5, "5 eV": 3.6}, "plasmonic_quality_−ε1/ε2_at_633_nm": 0.41, "colour_CIELAB": {"L*": 81, "a*": -1, "b*": 5, "C*": 5}, "sunlight_absorbed_by_an_opaque_piece_percent": 37, "daylight_through_a_10_nm_film_percent": 29, "width_of_hyperbolic_range_eV": 0.0, "absorption_of_a_small_sphere_in_water_um2_per_um3": {"400 to 700 nm": 23, "700 to 1350 nm": 5.1}, "mean_interband_ε2_from_800_to_2500_nm": 43}, "ground_state": {"method": "r²SCAN", "program": "dft", "energy_above_hull_meV_per_atom": 40, "magnetic_order": "none"}, "notes_on_the_results": {"notes": ["The free electrons' plasma energy is 3.43 eV (3.8 across c and 2.4 along c). The plasmon is given for light polarised across c, where the crystal conducts best. That polarisation's ε₁ first rises through zero at 5.07 eV, but with an ε₂ of 3.6 that is too damped to count as a plasmon. With such a loss a zero counts only if its width is under a fifth of its energy, and this one's width is more than that energy. The lowest zero that is sharp, or has little loss, is the plasmon at 12.45 eV.", "For light polarised across c, the ε₂ of the transitions between bands is already over 1 at 0.3 eV, the lowest energy that is looked at, so no onset is given. A clear window, in which it stays under 1 just above the plasmon, is looked for only where the plasmon lies under 5 eV.", "At 633 nm, depending on the polarisation, it reflects 58% across c and 65% along c, a contrast of 7 points.", "Between 0.5 and 5 eV, a small sphere of it in water absorbs with its most prominent peak at 4.56 eV, where its cross-section for each volume is 92 μm² per μm³ and ε is −1.3 + 4.0i. The sphere's plasmon needs ε₁ near −3.5 and a small ε₂.", "From 5.33 eV to 5.69 eV, ε₁ is negative for one polarisation and positive for another, and that is the widest of several such stretches. But to count as hyperbolic it has to be larger in size than ε₂ in both, and no such range is 0.05 eV wide. Within that stretch it comes nearest at 5.53 eV, where ε is 0.58 + 3.1i across c and −0.75 + 4.1i along c."]}, "run_times": {"this_property": ["r²SCAN single point with independent-particle optics (10 atoms, 294 k-points, 147-point k-mesh for the optics, 160 bands, k·p interpolation between the k-points): 97 s on 4 vCPUs (AMD EPYC)."]}}